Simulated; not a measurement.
{"step": "Ti(N(CH3)2)Cl* → TiCl* + N(CH3)2*", "face": "C54-TiSi₂(111)", "about": "Part of a network of reactions for the thermal atomic layer deposition of TiSi2 on itself. The slab was cut from the crystal at rev-vdW-DF2's lattice (a = 4.805, b = 8.267, c = 8.541 Å), and is 6.9 Å thick, with its lowest 42% of atoms held and Si outermost. In rev-vdW-DF2 it had the lowest surface energy of 26 endings of 9 low-index faces that aren't polar, each in its smallest cell, at chemical potentials midway between those of the film's equilibria with its two neighbouring solids. In rev-vdW-DF2's tests of this slab with Cl, CO and an adatom, a finer k-mesh than the energies' moved an energy of adsorption by up to 0.01 eV (1.1%), a wider cell (where the site was the same) by 0.006 eV (0.5%), and more held layers by 0.04 eV (3.5%), where the percentages are of those energies' mean size. The film is taken to be this form of the crystal, though it may grow in another, or be amorphous.", "method": "Plane-wave PAW DFT in our DFT code. rev-vdW-DF2 made the structures and vibrations, from starts that learned potentials proposed, and r²SCAN+rVV10, optB88-vdW and RPBE are single points on those structures. optB88-vdW is close kin to rev-vdW-DF2, so their agreement shows little, and RPBE has no dispersion, so it binds large fragments too weakly. A star marks what is adsorbed. Each fragment is alone in its cell on a clean face, where a film that grows is crowded and rough. Energies are electronic, with no zero-point energy unless they say so. The slab is Ti24Si48, with its lowest 30 atoms held, in a cell of 1.36 nm² by 25 Å, with a dipole correction. Its k-mesh is 2×2 shifted for structures and 3×3 for energies, which are extrapolated from a Gaussian smearing of 0.2 eV. Each energy had a search for lower electronic states. rev-vdW-DF2's also tested for a magnet, and the other methods have spin only where it found one. Wavenumbers are with the slab held still, so by the reduced mass the stretch of a bond to one of its atoms is too low, by up to about half where that atom is much the lighter. Reactants and products are each at their lowest found, and apart, from runs that aren't among those timed here. Atoms count as bonded within 1.22 times the sum of their covalent radii plus 0.1 Å, and hollows of different stacking aren't told apart.", "search": "The learned potential PET-MAD began 18 scans and 40 guesses with the bonds half made, and refined the lowest, which it also tried at 24 other places. Another learned potential climbed from 32 copies of the lowest tops. DFT tried 1 of the lowest paths, and a lower one may exist. Moves between sites and conformers are taken to be faster than the step. One calculator jumped between all these structures, which is the likely cause of any warning on its trajectory's energy.", "known_errors": ["Against 15 barriers of small molecules on Ru, Rh, Ir and NiAl, derived from measurements (three are those of functionals that match molecular beams, one of them RPBE), the mean absolute error was 0.41 eV (46% of the mean size) in rev-vdW-DF2, 0.50 (55%) in r²SCAN+rVV10, 0.35 (39%) in optB88-vdW and 0.16 (18%) in RPBE. On average rev-vdW-DF2 put the 7 from the gas 0.56 eV (77%) too low, the 5 splittings on the surface 0.29 eV (31%) too low and the 3 recombinations 0.28 eV (22%) too high. In rev-vdW-DF2, 29 differences between them of over 0.2 eV (0.87 on average) were 58% off, and 86% had the right sign. So rev-vdW-DF2 missed our pass mark (0.2 eV and 25%, with differences under 50% off and 85% right in sign). RPBE met it. Trends between faces are barely tested. No measured case had a halogen, a precursor or a large ligand, or was on Mo or a silicide.", "In all 26 whole reactions that were checked against tabulated enthalpies (of metal halides, carbonyls and RuO₄), all four methods put the way from the gaseous precursor to the film too far uphill, by a mean 1.6 to 1.9 eV a molecule (47% to 57% of the mean size). Their spread doesn't show this error, and how it's shared among the steps is unknown.", "A random 162 steps were searched again on PET-MAD alone, about three times as hard and from another seed. In rev-vdW-DF2 its top was over 0.1 eV lower (about 14% of a typical barrier) in 24, and that much higher in 11. Only 10 of the lower ones were converged saddles that lead to the products, and those were at most 0.5 eV lower.", "As a test of the program alone, VASP made r²SCAN+rVV10 single points on the same structures for 1099 steps of smaller fragments without spin. Its barriers differed from our DFT code's by a mean 0.004 eV (0.6% of their mean size), and by at most 0.03."], "outcome": "The top is a saddle that was converged on DFT's forces, with a negative curvature along its mode. DFT relaxations from its two sides gave the structures before and after it. Those could stop at 0.05 eV/Å, so either may be a shelf and no true minimum.", "top_above_the_reactants_eV": {"rev-vdW-DF2": 0.15, "r²SCAN+rVV10": 0.2, "optB88-vdW": 0.14, "RPBE": 0.02, "range": "0.18 eV, 141% of their mean size (0.06 eV without RPBE)"}, "reaction_energy_eV": {"rev-vdW-DF2": -0.02, "r²SCAN+rVV10": -0.03, "optB88-vdW": 0.02, "RPBE": 0.05, "range": "0.08 eV, of values near zero (0.05 eV without RPBE)", "signs": "too near zero to tell"}, "rates": {"about": "By transition-state theory, at kT/h over the highest in free energy of the top and the two sides, with no tunnelling, diffusion or count of equivalent paths. Where two fragments meet, a constant is per site, and is to be multiplied by both coverages. The adsorbate's atoms vibrate harmonically on a rigid slab, with imaginary modes and those under 50 cm⁻¹ raised to that, which understates the entropy of what is loosely bound.", "°C": [200, 300, 400], "forward": {"rev-vdW-DF2_zero_point_change_to_the_top_eV": -0.01, "rev-vdW-DF2_prefactor_over_the_top_at_300_°C_per_s": "4.7e+12", "log10_rate_constant_per_s": {"rev-vdW-DF2": [11.2, 11.5, 11.7], "r²SCAN+rVV10": [10.7, 11.1, 11.3], "optB88-vdW": [11.3, 11.6, 11.8], "RPBE": [12.3, 12.5, 12.6], "range": [1.6, 1.4, 1.3], "range_without_RPBE": [0.6, 0.5, 0.5]}}, "backward": {"rev-vdW-DF2_zero_point_change_to_the_top_eV": -0.02, "rev-vdW-DF2_prefactor_over_the_top_at_300_°C_per_s": "5.3e+12", "log10_rate_constant_per_s": {"rev-vdW-DF2": [11.0, 11.4, 11.6], "r²SCAN+rVV10": [10.5, 10.9, 11.2], "optB88-vdW": [11.7, 11.9, 12.0], "RPBE": [13.0, 13.1, 13.1], "range": [2.5, 2.2, 1.9], "range_without_RPBE": [1.2, 1.0, 0.8]}}}, "in_rev-vdW-DF2": {"apart": {"Ti(N(CH3)2)Cl*": "Ti to 4 Si and 2 Ti; N to 1 Si", "TiCl*": "Ti to 4 Si and 2 Ti", "N(CH3)2*": "N to 1 Si and 1 Ti"}, "along_the_path": {"before": {"eV_against_the_top_on_the_structures_mesh": -0.07, "parting_Ti1–N6_Å": 2.36, "bonded": "Ti to 4 Si and 2 Ti; N to 1 Si"}, "top": {"eV_against_the_top_on_the_structures_mesh": 0.0, "parting_Ti1–N6_Å": 2.97, "bonded": "Ti to 4 Si and 2 Ti; N to 1 Si"}, "after": {"eV_against_the_top_on_the_structures_mesh": -0.03, "parting_Ti1–N6_Å": 3.55, "bonded": "Ti to 4 Si and 2 Ti; N to 1 Si"}}, "at_the_top": {"bonds_to_the_slab_Å": {"Ti1–Si(s)": [2.59, 2.6, 2.71, 2.73], "Ti1–Ti(s)": [2.77, 3.31], "N6–Si(s)": [1.76]}, "own_bonds_Å": {"C2–N6": 1.46, "N6–C7": 1.46, "Ti1–Cl11": 2.25}, "bader_charge_e": 0.01, "bader_charges_e": {"Ti1": 1.28, "C2": 0.33, "N6": -1.4, "C7": 0.33, "Cl11": -0.61}, "work_function_eV": {"clean": 4.68, "with_it": 4.66}, "d_band_centre_of_the_bonded_atoms_when_clean_eV": 1.08, "largest_move_of_a_slab_atom_Å": 0.32, "wavenumbers_cm-1": "42i 39 69 90 113 139 153 180 205 221 270 277 305 398 525 933 1034 1065 1113 1144 1237 1384 1407 1414 1428 1434 1454 2894 2897 2953 2958 2991 2997", "structure_Å": "Ti1 0.00 0.00 0.79; C2 2.36 -1.98 2.81; H3 2.93 -2.85 3.19; H4 3.03 -1.36 2.19; H5 2.03 -1.38 3.68; N6 1.21 -2.41 2.03; C7 0.26 -3.20 2.81; H8 -0.11 -2.61 3.67; H9 0.74 -4.12 3.20; H10 -0.60 -3.50 2.19; Cl11 -0.09 0.54 2.97; Ti(s) -0.19 0.08 -1.97; Ti(s) 2.71 -0.65 -1.00; Si(s) -1.05 -2.10 -0.57; Si(s) 1.57 1.61 -0.49; Si(s) 1.23 -2.38 0.28; Si(s) -1.96 1.53 0.05"}}, "run_times": ["a search for a fragment's poses with the learned potential PET-MAD (83 atoms): 766 s on 16 vCPUs (AMD EPYC).", "a search for a step's saddles with the learned potential PET-MAD (83 atoms): 642 s on 16 vCPUs (AMD EPYC).", "rev-vdW-DF2 search for a saddle and its ends in our DFT code, with the learned potential PET-MAD choosing the steps (83 atoms): 364 s on 16 vCPUs (AMD EPYC).", "rev-vdW-DF2 relaxation of a slab in our DFT code (72 atoms): 25 s on 16 vCPUs (AMD EPYC).", "rev-vdW-DF2 single point on a slab in our DFT code, with a search for lower electronic states, 3 runs (72 to 83 atoms): 14 to 297 s each on 16 vCPUs (AMD EPYC).", "r²SCAN+rVV10 single point on a slab in our DFT code, with a search for lower electronic states, 2 runs (72 to 83 atoms): 85 to 121 s each on 16 vCPUs (AMD EPYC).", "optB88-vdW single point on a slab in our DFT code, with a search for lower electronic states, 2 runs (72 to 83 atoms): 27 to 59 s each on 16 vCPUs (AMD EPYC).", "RPBE single point on a slab in our DFT code, with a search for lower electronic states, 2 runs (72 to 83 atoms): 19 to 40 s each on 16 vCPUs (AMD EPYC).", "searches for saddles and their ends with a learned potential, and not DFT (83 atoms): 27 s on one shared H100.", "rev-vdW-DF2 force constants of an adsorbate by finite differences in our DFT code, 2 runs (83 atoms): 575 to 652 s each on 16 vCPUs (AMD EPYC)."]}